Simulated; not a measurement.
{"formula": "SrCr2O4", "space_group": "Pnma", "property": "magnetic ground state among collinear orders", "method": {"name": "r²SCAN+U (U = 1 eV on Cr)", "program": "dft", "known_error": "On oxides and halides with a U in our tests, it told rightly whether a magnet has a net moment or is an antiferromagnet in 158 of 184, missed measured ordered moments by 0.3 μB on average, and gave an order to 10 of 11 that really have none. Its competing phases and elements may have used any of our builds. Put on one zero, their energies agreed within 0.13 meV per atom in nine of ten, but about one magnetic run in fifty ended in another state."}, "notes": ["The moments are spins alone, and a site's is that within a sphere whose radius is about 0.4 of its atom's shortest bond.", "A label such as Cr1 counts that element's sites, in the structure's order.", "In our tests on oxides, the gap in r²SCAN with a U missed measured ones by 0.5 eV on average, and was about as often too wide as too narrow."], "caution": "Some of these results are doubtful; see the notes after them.", "structure": {"cell": {"a": 9.347, "b": 3.039, "c": 10.815}, "sites": [["Sr", "4c", 0.242, 0.25, 0.1592], ["Cr", "4c", 0.0616, 0.25, 0.3901], ["Cr", "4c", 0.0805, 0.25, 0.8991], ["O", "4c", 0.0736, 0.25, 0.5728], ["O", "4c", 0.2977, 0.25, 0.85], ["O", "4c", 0.3885, 0.25, 0.519], ["O", "4c", 0.4751, 0.25, 0.2856]], "relaxed_in": "r²SCAN+U (U = 1 eV on Cr)", "starting_structure": "a guess, made by putting other elements into another crystal's structure, and relaxing or resizing it with learned potentials"}, "values": {"magnetic_order": "antiferromagnetic", "kind_of_order_is_decided_in_this_method": true, "net_moment_μB_per_formula_unit": 0.0, "site_moments_μB": {"Cr1": [2.45, -2.45], "Cr2": [2.46, -2.46]}, "list_of_orders": [{"order": "the ground state's order (spins opposed in none of the Cr1–Cr1 pairs at 3.04 Å, none of the Cr1–Cr2 pairs at 3.67 Å, all at 3.73 Å and none at 5.04 Å)", "energy_meV_per_magnetic_atom": -5.5}, {"order": "spins opposed in none of the Cr1–Cr1 pairs at 3.04 Å, all of the Cr1–Cr2 pairs at 3.67 Å, all at 3.73 Å and all at 5.04 Å", "energy_meV_per_magnetic_atom": -3.2}, {"order": "spins opposed in 3/4 of the Cr1–Cr1 pairs at 3.04 Å, half of the Cr1–Cr2 pairs at 3.67 Å, half at 3.73 Å and all at 5.04 Å", "energy_meV_per_magnetic_atom": -2.9}, {"order": "parallel spins", "energy_meV_per_magnetic_atom": 0}]}, "ground_state": {"method": "r²SCAN+U", "program": "dft", "energy_above_hull_meV_per_atom": 41}, "notes_on_the_results": {"notes": ["By their coarse meshes of k-points, the list's energies can be several meV off.", "The crystal lies 41 meV per atom above another structure of this formula, a measured one (COD 2002205) in space group Pmmn.", "Spins are parallel out to 3.68 Å, and opposed in all of the Cr1–Cr2 pairs at 3.72 Å and in none at 5.04 Å. The spins form (001) layers 2.3 to 3.1 Å apart, two up and two down.", "This is the lowest state found from 53 collinear starts. The list's distances and energies, per Cr, are from rougher runs with fewer k-points, on the structure relaxed from parallel spins. With the two compared states relaxed and with the full k-points, this state lies 5.8 meV per Cr below parallel spins. In rougher runs, whose k-points may differ, another magnetic order lies only 2.6 meV per Cr above the one that is given, and has a gap in r²SCAN+U that is about 0.6 eV wider. The list leaves out further states, from −2.7 up."]}}